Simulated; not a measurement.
{"stack_from_the_bottom_up": "Mo(001) | Rh(001)", "subject": "The electrical resistance and the adhesion of a clean, sharp join of two conductors, as at the floor of a via in a chip's wiring.", "series": ["Sharp joins of Mo and Rh (what changes is their faces or their orientation, and with those the strains of the match)", "Sharp joins with Mo(001) (what changes is the other conductor, and with it the match of the lattices)", "Sharp joins with Rh(001) (what changes is the other conductor, and with it the match of the lattices)"], "method": {"structure": "Plane-wave PAW r²SCAN in our DFT code, at 0 K, with a smooth cutoff centred on 450 eV and no spin–orbit coupling. The slab has 132 atoms and 97 Å², with vacuum beyond it and a dipole correction. Its crystals share one plane lattice, at which each bulk was relaxed along the normal. Each lead's outer planes keep that bulk's spacing, and the upper ones move as one block. The rest was relaxed with 10 k-points in the plane and 0.2 eV of Gaussian smearing, without spin.", "search": "The learned potentials PET-MAD-XS and PET-MAD proposed forms, in 450 relaxations and short anneals. Those varied each crystal's translation and twin, and the number of each lead's atoms at its face (by whole formula units), which come from or go to its bulk. 2 of 2 independent searches ended within 0.01 J/m² of PET-MAD's lowest. r²SCAN relaxed 6 forms, and the lowest that kept both leads' crystals whole is given. The faces, their terminations and orientation, and the repeat were chosen, and not searched. The interfaces were kept sharp, so mixing and reaction weren't tried.", "resistance": "Landauer transmission at zero bias between two semi-infinite perfect crystals, from plane-wave PAW DFT in our DFT code, in r²SCAN, PBEsol and LAK (the meta-GGA of Lebeda, Aschebrock and Kümmel), all on one structure. The junction's potential comes from a slab of 270 atoms, with about 15 Å or more of each crystal, k-points that span 38 Å or more, a Gaussian smearing of 0.1 eV and no search for lower electronic states. Each crystal's potential comes from a bulk run of its own. The plane waves fade out smoothly around 450 eV in r²SCAN, 360 eV in PBEsol and 570 eV in LAK. The conductance per area, G, is averaged over the electrons' energies at 300 K, with the atoms at rest, and is summed over 52 inequivalent k-points in r²SCAN, on a fixed mesh of 10×10. With G₁ and G₂ the perfect crystals' ballistic conductances, the specific resistance is 1/G − (1/G₁ + 1/G₂)/2, a formula that takes the arriving electrons' directions to be randomised. 1 fΩ m² is 10⁻¹⁵ Ω m².", "adhesion": "The work of adhesion parts two materials. A bare lead is left with a perfect, pure face, for which any atoms come from or go to its bulk. Each half keeps the stack's plane lattice, and was shaken and relaxed by r²SCAN, with no search for reconstructions. The energies are single points with 20 k-points and 0.15 eV of smearing, extrapolated to none, each with a search for lower electronic states, which tries other magnetic orders in r²SCAN only. PBEsol and RPBE use r²SCAN's structures, scaled evenly to their own mean volume of the two leads."}, "checks_and_errors": {"resistance": "This method missed its lab check. On sharp joins of 27 pairs of elemental metals, the main method differed from the resistances measured in cold, mostly sputtered multilayers by a factor of 1.8 on average, with 16 too high, and several off by over threefold. A magnet counted by a quarter of the sum of its two spins' resistances. Without the 4 pairs that mix most in those samples the mean factor was 1.6. Where two pairs' measurements differ by over 75%, it ordered them rightly 83% of the time. Through a layer of h-BN it was many orders of magnitude under the one measurement, whose transferred sheet may not have been in clean contact. We found no usable measurement for a conducting liner, a residue or a compound's join. As a second code, SIESTA with TBtrans repeated 88 of our smaller junctions in PBEsol, on the same structures and by the same formula. Of those, 53 had a liner or residue, and 81 were drawn at random. It gave no result on 2 more. It hadn't finished 2 more. Our DFT code's whole resistance differed from SIESTA's by a median 1.9%, and by at most 17%.", "adhesion": "Works of adhesion missed our lab check, on 12 similar pairs, nearly all with Cu. Clean cells at 0 K differed from the measurements, most of which were made hot, by 99% of their size on average (10 too high).", "our_tests_of_these_stacks": "In 12 stacks, longer leads with refined k-points moved the resistance by under 4%, but by 9% through graphene. In eight, denser k-points moved the work by under 1%. Relaxing 4 Å more of each lead moved the work by up to 3%, and the resistance by up to 4% in six joins and by 5, 9 and 21% through three crystalline films. In 12 joins drawn at random, a search of twice the effort from another seed found a form over 0.01 J/m² lower once, by 0.02 J/m². Another orientation can change both values far more.", "limits": "A real join is often rough, mixed or contaminated. A small repeat has no widely spaced misfit dislocations, and fixes the crystals' orientation and strain."}, "layers_in_r²SCAN": {"lower Mo": {"crystal": "bcc", "surface_cells": 10, "principal_strains_in_the_plane_percent": [-1.4, -1.4], "strain_along_the_normal_percent": 0.9}, "upper Rh": {"crystal": "fcc", "surface_cells": 13, "principal_strains_in_the_plane_percent": [1.4, 1.4], "strain_along_the_normal_percent": -1.2, "least_angle_between_its_closest_rows_and_those_of_the_crystal_below_deg": 15}, "atoms_added_to_the_lower_and_the_upper_lead's_perfect_face": [0, -3]}, "resistance": {"by_method": {"r²SCAN": {"specific_resistance_fOhm_m2": 1.32, "conductance_per_fOhm_m2": 0.5169, "perfect_crystal's_ballistic_conductance_per_fOhm_m2": {"lower Mo": 1.26, "upper Rh": 2.34}, "percent_of_channels_reflected": {"lower Mo": 59.0, "upper Rh": 77.9}, "percent_that_must_reflect_for_want_of_a_channel_at_the_same_wavevector_of_this_cell": {"lower Mo": 0.0, "upper Rh": 46.0}, "change_in_the_resistance_on_every_other_k_point_percent": 0.2}, "PBEsol": {"specific_resistance_fOhm_m2": 1.25, "conductance_per_fOhm_m2": 0.54, "perfect_crystal's_ballistic_conductance_per_fOhm_m2": {"lower Mo": 1.3, "upper Rh": 2.32}, "percent_of_channels_reflected": {"lower Mo": 58.3, "upper Rh": 76.7}, "percent_that_must_reflect_for_want_of_a_channel_at_the_same_wavevector_of_this_cell": {"lower Mo": 0.0, "upper Rh": 44.0}, "change_in_the_resistance_on_every_other_k_point_percent": -0.2}, "LAK": {"specific_resistance_fOhm_m2": 1.42, "conductance_per_fOhm_m2": 0.4903, "perfect_crystal's_ballistic_conductance_per_fOhm_m2": {"lower Mo": 1.22, "upper Rh": 2.35}, "percent_of_channels_reflected": {"lower Mo": 60.0, "upper Rh": 79.1}, "percent_that_must_reflect_for_want_of_a_channel_at_the_same_wavevector_of_this_cell": {"lower Mo": 0.0, "upper Rh": 48.0}, "change_in_the_resistance_on_every_other_k_point_percent": 0.6}}, "range_across_methods_as_percent_of_their_mean": 12.6, "what_it_adds_to_a_via_of_10_by_10_nm_in_r²SCAN_ohm": 13.2, "specific_resistance_if_the_join_scattered_every_electron_at_random_from_r²SCAN's_leads_fOhm_m2": 0.611}, "adhesion": {"lower Mo | upper Rh": {"work_of_adhesion_J_m2": {"r²SCAN": 4.85, "PBEsol": 4.97, "RPBE": 4.04}, "work_functions_of_the_parted_faces_in_r²SCAN_eV": {"lower half": 4.09, "upper half": 5.11}}}, "other_low_forms": [{"r²SCAN_energy_over_the_given_form_J_m2": 0.008, "r²SCAN_specific_resistance_fOhm_m2": 1.45}], "with_copper_for_comparison": {"Cu(111) | Mo(001)": {"specific_resistance_fOhm_m2": {"r²SCAN": 0.816, "PBEsol": 0.803, "LAK": 0.829}, "work_of_adhesion_J_m2": {"r²SCAN": 3.32, "PBEsol": 3.56, "RPBE": 2.63}}}, "bonds_and_charges_in_r²SCAN": {"lower Mo | upper Rh": {"spacing_of_the_two_first_layers_A": 1.37, "their_ranges_of_heights_A": [0.42, 0.09], "pairs_of_the_two_materials": {"Mo-Rh": {"shortest_A": 2.51, "within_3.44_A": {"per_nm2": 52.8, "mean_A": 2.67}}}, "atoms_at_the_interface": {"lower Mo": {"Mo": {"atoms": 10, "mean_bader_charge_e": 0.51, "mean_hirshfeld_moment_muB": 0.0}}, "upper Rh": {"Rh": {"atoms": 10, "mean_bader_charge_e": -0.51, "mean_hirshfeld_moment_muB": -0.02}}}}, "the leads' deeper relaxed planes": {"lower Mo": {"Mo": {"atoms": 30, "mean_bader_charge_e": 0.02, "mean_hirshfeld_moment_muB": -0.02}}, "upper Rh": {"Rh": {"atoms": 26, "mean_bader_charge_e": -0.02, "mean_hirshfeld_moment_muB": -0.05}}}, "net_bader_charge_e_per_nm2": {"lower Mo": 6.0, "upper Rh": -6.0}}, "notes": ["r²SCAN found moments of up to 0.7 μB in the stack, 0.8 μB in the lower half and 0.3 μB in the upper half, counting the slab's far faces. The other methods' single points lost them, so those moments may be an artefact of r²SCAN."], "structure": {"about": "The relaxed slab. Its first 30 atoms and its next 26 are perfect crystal, which the lower and the upper lead continue.", "cell_A": [[9.8267, 0.0, 0.0], [0.0, 9.8267, 0.0], [0.0, 0.0, 33.0]], "atoms_A": [["Mo", 0.0, 4.913, 9.68], ["Mo", 0.983, 7.861, 9.68], ["Mo", 1.965, 0.983, 9.68], ["Mo", 2.948, 3.931, 9.68], ["Mo", 3.931, 6.879, 9.68], ["Mo", 4.913, 0.0, 9.68], ["Mo", 5.896, 2.948, 9.68], ["Mo", 6.879, 5.896, 9.68], ["Mo", 7.861, 8.844, 9.68], ["Mo", 8.844, 1.965, 9.68], ["Mo", 7.861, 3.931, 8.09], ["Mo", 8.844, 6.879, 8.09], ["Mo", 0.0, 0.0, 8.09], ["Mo", 0.983, 2.948, 8.09], ["Mo", 1.965, 5.896, 8.09], ["Mo", 2.948, 8.844, 8.09], ["Mo", 3.931, 1.965, 8.09], ["Mo", 4.913, 4.913, 8.09], ["Mo", 5.896, 7.861, 8.09], ["Mo", 6.879, 0.983, 8.09], ["Mo", 5.896, 2.948, 6.5], ["Mo", 6.879, 5.896, 6.5], ["Mo", 7.861, 8.844, 6.5], ["Mo", 8.844, 1.965, 6.5], ["Mo", 0.0, 4.913, 6.5], ["Mo", 0.983, 7.861, 6.5], ["Mo", 1.965, 0.983, 6.5], ["Mo", 2.948, 3.931, 6.5], ["Mo", 3.931, 6.879, 6.5], ["Mo", 4.913, 0.0, 6.5], ["Rh", 4.372, 0.714, 23.314], ["Rh", 2.104, 2.226, 23.314], ["Rh", 9.663, 3.738, 23.314], ["Rh", 7.395, 5.25, 23.314], ["Rh", 5.128, 6.762, 23.314], ["Rh", 2.86, 8.273, 23.314], ["Rh", 0.592, 9.785, 23.314], ["Rh", 8.151, 1.47, 23.314], ["Rh", 5.884, 2.982, 23.314], ["Rh", 3.616, 4.494, 23.314], ["Rh", 1.348, 6.006, 23.314], ["Rh", 8.907, 7.518, 23.314], ["Rh", 6.64, 9.029, 23.314], ["Rh", 3.994, 2.604, 25.19], ["Rh", 1.726, 4.116, 25.19], ["Rh", 9.285, 5.628, 25.19], ["Rh", 7.017, 7.14, 25.19], ["Rh", 4.75, 8.651, 25.19], ["Rh", 2.482, 0.337, 25.19], ["Rh", 0.214, 1.848, 25.19], ["Rh", 7.773, 3.36, 25.19], ["Rh", 5.506, 4.872, 25.19], ["Rh", 3.238, 6.384, 25.19], ["Rh", 0.97, 7.896, 25.19], ["Rh", 8.529, 9.407, 25.19], ["Rh", 6.262, 1.092, 25.19], ["Mo", 7.876, 8.743, 15.975], ["Mo", 8.769, 1.9, 16.053], ["Mo", 0.1, 4.925, 15.975], ["Mo", 0.984, 7.862, 15.958], ["Mo", 1.866, 0.971, 15.969], ["Mo", 3.019, 3.993, 16.06], ["Mo", 3.918, 6.981, 15.973], ["Mo", 4.852, 0.074, 16.051], ["Mo", 5.893, 2.951, 16.375], ["Mo", 6.943, 5.823, 16.062], ["Mo", 5.897, 7.861, 14.413], ["Mo", 6.853, 0.984, 14.468], ["Mo", 7.86, 3.906, 14.473], ["Mo", 8.852, 6.851, 14.378], ["Mo", 9.8, -0.008, 14.374], ["Mo", 0.982, 2.948, 14.412], ["Mo", 1.992, 5.903, 14.376], ["Mo", 2.941, 8.871, 14.374], ["Mo", 3.931, 1.991, 14.469], ["Mo", 4.938, 4.913, 14.474], ["Mo", 3.942, 6.883, 12.854], ["Mo", 4.912, 0.016, 12.875], ["Mo", 5.896, 2.949, 12.905], ["Mo", 6.88, 5.88, 12.878], ["Mo", 7.85, 8.839, 12.854], ["Mo", 8.828, 1.964, 12.875], ["Mo", 0.005, 4.903, 12.854], ["Mo", 0.983, 7.861, 12.835], ["Mo", 1.96, 0.994, 12.852], ["Mo", 2.964, 3.933, 12.877], ["Mo", 1.971, 5.894, 11.242], ["Mo", 2.951, 8.85, 11.242], ["Mo", 3.931, 1.972, 11.259], ["Mo", 4.919, 4.913, 11.26], ["Mo", 5.896, 7.861, 11.249], ["Mo", 6.873, 0.984, 11.259], ["Mo", 7.86, 3.924, 11.26], ["Mo", 8.841, 6.872, 11.243], ["Mo", -0.006, 0.002, 11.242], ["Mo", 0.982, 2.948, 11.249], ["Rh", 5.11, 6.756, 19.63], ["Rh", 2.859, 8.24, 19.712], ["Rh", 0.628, 9.785, 19.71], ["Rh", 8.189, 1.505, 19.536], ["Rh", 5.882, 2.967, 18.975], ["Rh", 3.581, 4.459, 19.544], ["Rh", 1.313, 6.008, 19.705], ["Rh", 8.906, 7.553, 19.704], ["Rh", 6.655, 9.032, 19.632], ["Rh", 4.403, 0.676, 19.552], ["Rh", 2.112, 2.209, 19.633], ["Rh", 9.663, 3.755, 19.63], ["Rh", 7.36, 5.284, 19.529], ["Rh", 4.767, 8.656, 21.45], ["Rh", 2.527, 0.345, 21.447], ["Rh", 0.208, 1.866, 21.448], ["Rh", 7.74, 3.364, 21.392], ["Rh", 5.504, 4.838, 21.396], ["Rh", 3.246, 6.337, 21.445], ["Rh", 0.968, 7.895, 21.474], ["Rh", 8.52, 9.453, 21.444], ["Rh", 6.267, 1.126, 21.397], ["Rh", 4.029, 2.602, 21.398], ["Rh", 1.733, 4.101, 21.448], ["Rh", 9.238, 5.62, 21.442], ["Rh", 7.001, 7.13, 21.448], ["Rh", 2.029, 5.951, 17.381], ["Rh", 0.972, 2.944, 17.383], ["Rh", 9.768, 9.772, 17.38], ["Rh", 8.904, 6.814, 17.384], ["Rh", 8.12, 3.879, 17.466], ["Rh", 6.83, 0.728, 17.46], ["Rh", 5.897, 7.867, 17.384], ["Rh", 4.961, 5.181, 17.466], ["Rh", 3.672, 2.009, 17.46], ["Rh", 2.894, 8.908, 17.378]]}, "run_times": ["r²SCAN relaxation of a bulk crystal, in our DFT code (1 atoms): 9 s on 16 vCPUs (AMD EPYC).", "r²SCAN relaxation of a bulk crystal, in our DFT code (1 atoms): 6 s on 8 vCPUs (AMD EPYC).", "r²SCAN relaxation of the bulk crystals on their common plane lattice, in our DFT code (1 atoms): 34 s on 16 vCPUs (AMD EPYC).", "search for the stack's forms with the learned potentials PET-MAD-XS and PET-MAD, 2 runs (132 atoms): 802 to 954 s each on 16 vCPUs (AMD EPYC).", "r²SCAN relaxation of the stack, in our DFT code, 7 runs (132 to 135 atoms): 23 to 45 s each on one H200.", "r²SCAN single point of a strained bulk crystal, in our DFT code (1 atoms): 30 s on 16 vCPUs (AMD EPYC).", "r²SCAN single point, in our DFT code, 5 runs (65 to 132 atoms): 73 to 226 s each on one H200.", "r²SCAN relaxation of one of the parted halves, in our DFT code, 2 runs (65 to 70 atoms): 11 to 18 s each on one H200.", "PBEsol relaxation of a bulk crystal, in our DFT code (1 atoms): 12 s on 16 vCPUs (AMD EPYC).", "PBEsol relaxation of a bulk crystal, in our DFT code (1 atoms): 6 s on 8 vCPUs (AMD EPYC).", "PBEsol single point, in our DFT code, 3 runs (65 to 132 atoms): 16 to 40 s each on one H200.", "RPBE relaxation of a bulk crystal, in our DFT code (1 atoms): 11 s on 16 vCPUs (AMD EPYC).", "RPBE relaxation of a bulk crystal, in our DFT code (1 atoms): 6 s on 8 vCPUs (AMD EPYC).", "RPBE single point, in our DFT code, 3 runs (65 to 132 atoms): 18 to 38 s each on one H200.", "PBEsol single point of a strained bulk crystal, in our DFT code (1 atoms): 23 s on 16 vCPUs (AMD EPYC).", "RPBE single point of a strained bulk crystal, in our DFT code (1 atoms): 19 s on 16 vCPUs (AMD EPYC).", "r²SCAN transmission in our DFT code, 2 runs (270 atoms): 159 s each on one H200.", "PBEsol transmission in our DFT code (270 atoms): 132 s on one H200.", "LAK transmission in our DFT code (270 atoms): 208 s on one H200."]}